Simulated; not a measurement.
{"formula": "Mg3Zn2Ga", "space_group": "Cmmm", "property": "optical response and colour of a metal", "method": {"name": "r²SCAN", "program": "dft", "known_error": "In our tests on 21 metals, its reflectance near 633 nm missed the measured one by 4 percentage points in the median, but by 19 to 28 in copper, TiN and AuAl₂, and in an earlier test by 38 in VN."}, "notes": ["The spectrum is that of independent particles, without local fields or spin–orbit coupling. The free electrons' damping isn't calculated, but taken as 0.1 eV. The transitions between bands are smeared by 0.1 eV, and their lifetimes, which would smooth peaks and dips, are left out.", "A reflectance is a flat surface's at normal incidence, and the colour is that of its mirror reflection in daylight. They and ε are means over polarisations. The film is free-standing and has that mean ε, and the sunlight is AM1.5G. The sphere is far smaller than the wavelength, and a value for a range is a mean over photon energy. The dip is the lowest clear local minimum from 390 to 750 nm, and its place is only rough.", "The lowest plasmon is taken as the first energy at which ε₁ rises through zero with an ε₂ under 2, or under 5 if that zero is sharp. The strongest peak of energy loss can lie far higher. Over 8 eV ε₁ often grazes zero, so the plasmon can be many eV wide, and another zero could have counted. Its energy hasn't been tested against measurement."], "values": {"unscreened_plasma_energy_of_free_electrons_eV": 8.86, "least_unscreened_plasma_energy_over_polarisations_eV": 8.57, "polarisation_of_plasmon_and_onset": "none, as they are those of the mean ε", "lowest_plasmon_eV": 12.42, "interband_onset_eV": null, "reflectance_percent": {"450 nm": 74, "550 nm": 75, "633 nm": 87, "650 nm": 89}, "permittivity_at_633_nm": {"ε1": -24, "ε2": 9.5}, "dip_in_reflectance": {"wavelength_nm": 490, "reflectance_percent": 71}, "interband_ε2": {"0.5 eV": 143, "0.75 eV": 61, "1 eV": 50, "1.25 eV": 24, "1.5 eV": 14, "2 eV": 8.5, "3 eV": 12, "5 eV": 1.5}, "plasmonic_quality_−ε1/ε2_at_633_nm": 2.6, "colour_CIELAB": {"L*": 90, "a*": 7, "b*": 3, "C*": 7}, "sunlight_absorbed_by_an_opaque_piece_percent": 14, "daylight_through_a_10_nm_film_percent": 25, "width_of_hyperbolic_range_eV": 0.0, "absorption_of_a_small_sphere_in_water_um2_per_um3": {"400 to 700 nm": 9.5, "700 to 1350 nm": 0.9}, "mean_interband_ε2_from_800_to_2500_nm": 50}, "structure": {"cell": {"a": 4.517, "b": 13.568, "c": 3.482}, "sites": [["Mg", "2a", 0, 0, 0], ["Mg", "4i", 0, 0.3321, 0], ["Zn", "4j", 0, 0.1682, 0.5], ["Ga", "2c", 0.5, 0, 0.5]], "relaxed_in": "r²SCAN", "starting_structure": "a calculated one from the Alexandria database"}, "ground_state": {"method": "r²SCAN", "program": "dft", "energy_above_hull_meV_per_atom": 77, "magnetic_order": "none"}, "notes_on_the_results": {"notes": ["The free electrons' plasma energy is 8.86 eV (8.6 along a, 8.6 along b and 9.4 along c). With the transitions between bands, the lowest plasmon lies at 12.42 eV, where the mean ε₁ rises through zero and ε₂, with the free electrons' part, is 0.30.", "Up to 8 eV, the mean ε₂ of the transitions between bands has a local peak of 15 at 2.6 eV. It is already over 1 at 0.3 eV, the lowest energy that is looked at, so no onset is given. A clear window, in which it stays under 1 just above the plasmon, is looked for only where the plasmon lies under 5 eV.", "At 633 nm, depending on the polarisation, it reflects 85% along a, 85% along b and 92% along c, a contrast of 6 points by the unrounded values.", "The absorption of a small sphere of it in water has no strong, clear peak between 0.5 and 5 eV, but rises to 87 μm² per μm³ by 5 eV. The sphere's plasmon needs ε₁ near −3.5 and a small ε₂."]}, "run_times": {"this_property": ["r²SCAN single point with independent-particle optics (6 atoms, 560 k-points, 140-point k-mesh for the optics, 68 bands, k·p interpolation between the k-points): 58 s on 4 vCPUs (AMD EPYC)."]}}